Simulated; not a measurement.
{"formula": "C5H10Cl2O2", "space_group": "Cc", "property": "Bader charges", "method": {"name": "r²SCAN+rVV10, with Bader's analysis of the density", "program": "our DFT code", "known_error": "In our tests on over 100 crystals, our DFT code's and VASP's mean charges of an element differed by 0.01 e in the median, and by about 0.3 e at most, in perchlorates, where our DFT code's match a calculation with all the electrons."}, "notes": ["Sites are numbered by element in the order of the structure's list, and are given only where an element's atoms differ by 0.05 e or more.", "A Bader charge is not an oxidation state: in a salt it's usually smaller, and in an alloy it also counts how the atoms share the space.", "Our own script averages the atoms' charges, and gives any maximum of the density on a bond between two like atoms of a non-metal or metalloid to those atoms.", "The remaining notes are on the crystal's structure and ground state.", "In a crystal of molecules, the gap in r²SCAN+rVV10 was typically 35 to 45% narrower than by G₀W₀ in our tests."], "structure": {"cell": {"a": 6.068, "b": 18.965, "c": 6.356, "beta": 98.61}, "sites": [["C", "4a", 0, 0.0746, 0], ["C", "4a", 0.0008, 0.2017, 0.1127], ["C", "4a", 0.1442, 0.1367, 0.0881], ["C", "4a", 0.2621, 0.1168, 0.3102], ["C", "4a", 0.315, 0.1557, 0.9428], ["H", "4a", 0.1015, 0.0282, -0.017], ["H", "4a", 0.1094, 0.2462, 0.1685], ["H", "4a", 0.1428, 0.1013, 0.4137], ["H", "4a", 0.1973, 0.3057, 0.6824], ["H", "4a", 0.228, 0.1733, 0.7884], ["H", "4a", 0.3613, 0.1611, 0.3808], ["H", "4a", 0.3757, 0.4376, 0.6019], ["H", "4a", 0.4143, 0.1093, 0.9164], ["H", "4a", 0.4081, 0.2847, 0.4566], ["H", "4a", 0.4198, 0.2536, 0.9505], ["O", "4a", 0.3504, 0.3107, 0.7607], ["O", "4a", 0.4591, 0.2103, 1.0356], ["Cl", "4a", 0.3463, 0.4084, 0.239], ["Cl", "4a", 0.4531, 0.0445, 0.3047]], "relaxed_in": "r²SCAN+rVV10", "starting_structure": "a measured one from the Crystallography Open Database"}, "values": {"mean_charges_e": {"C": 0.25, "H": 0.18, "O": -1.21, "Cl": -0.3}, "charges_of_unlike_sites_e": {"C1": 0.08, "C2": 0.49, "C3": 0.08, "C4": 0.09, "C5": 0.49, "H1": 0.08, "H2": 0.03, "H3": 0.09, "H4": 0.65, "H5": 0.03, "H6": 0.07, "H7": 0.09, "H8": 0.06, "H9": 0.04, "H10": 0.64}, "mean_basin_volumes_Å3": {"C": 7.4, "H": 5.4, "O": 15.4, "Cl": 29.6}}, "ground_state": {"method": "r²SCAN+rVV10", "program": "our DFT code", "energy_above_hull_meV_per_atom": 173, "magnetic_order": "none"}, "notes_on_the_results": {"notes": ["The remaining notes are on the crystal's structure and ground state.", "Its volume ends 6% smaller than in the measured structure from which it began. The calculation leaves out thermal and zero-point expansion."]}, "run_times": {"this_property": ["Our DFT code, r²SCAN+rVV10 single point with Bader charges (38 atoms, 108 k-points): 24 s on 16 vCPUs (AMD EPYC)."]}}